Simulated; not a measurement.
{"formula": "MgSnO3", "space_group": "R3c", "property": "point defect", "of": {"defect": "Sn on Mg's site"}, "method": {"name": "r²SCAN supercell at one k-point, searched from several starting structures in PBEsol, relaxed in VASP, given its energies by single points in our DFT code, corrected for its size, and set against HSE06's band edges", "program": "VASP 6.6.1 for the supercells' structures, with our DFT code for their energies, our DFT code for the band edges and the permittivity, and pydefect 0.10.1 for the correction", "known_error": "This sort of defect wasn't checked systematically, but donors' levels deeper than 0.1 eV were 0.4 eV from measured ones on average, and anion vacancies' 0.6 eV; formation energies were 0.5 eV off for Schottky and Frenkel pairs, nearly all in halides, and a like calculation of neutral oxygen vacancies was 0.8 eV off. All those tests but the oxygen vacancies' had VASP's energies for the supercells, and not our DFT code's. The cells weren't relaxed again in our DFT code, which would usually change the energies only slightly."}, "notes": ["Charges from +2 to 0 were calculated, in a supercell of 80 atoms whose images lie 10.5 Å apart. There, at one mean-value k-point, away from Γ, VASP relaxed eight defect structures with PBEsol, and then, with r²SCAN, the best at each charge that the defect held. A relaxation stops, often at its first step in the second functional, once it is predicted to gain under 4 meV more in the first or 8 meV in the second, and that gain is counted. One that runs out of steps may have up to 50 meV left. The size correction (after Kumagai and Oba) uses a static permittivity of 9.7 to 12.4 by axis.", "The remaining notes are on the crystal's structure and ground state.", "The gap in r²SCAN is typically 20 to 30% too narrow, by our tests."], "caution": "Some of these results are doubtful; see the notes after them.", "values": {"host_band_gap_eV": 4.14, "stable_charges": [2, 1], "further_charges_may_be_stable": true, "transition_levels": [{"charges": "+2/+1", "above_valence_band_eV": null, "below_conduction_band_eV": null}], "formation_energy_with_fermi_level_at_valence_band_top_eV": {"+2": -5.85, "+1": null}, "formation_energy_with_fermi_level_in_mid_gap_eV": -1.71, "growth_for_these_energies": {"favours_the_defect": "most", "chemical_potentials_from_elements_at_0_K_eV": {"Sn": 0.0, "Mg": -3.18}, "in_equilibrium_with": ["the phases into which the crystal would decompose, in its place", "elemental Sn", "solid SnO₂ from the Materials Project"]}, "opposite_growth": {"chemical_potentials_from_elements_at_0_K_eV": {"Sn": -3.41, "Mg": -4.88}, "in_equilibrium_with": ["the phases into which the crystal would decompose, in its place", "O₂ gas at 1000 K and 1 bar", "solid Mg₂SnO₄ from Alexandria"], "adds_to_formation_energy_eV": 1.7}, "unpaired_electrons": {"+2": 0, "+1": 1}}, "structure": {"cell": {"a": 5.238, "c": 14.04}, "sites": [["Mg", "6a", 0, 0, 0], ["Sn", "6a", 0, 0, 0.2091], ["O", "18b", 0.0355, 0.3635, 0.2741]], "relaxed_in": "r²SCAN", "starting_structure": "a calculated one from the Alexandria database"}, "ground_state": {"method": "r²SCAN", "program": "our DFT code", "energy_above_hull_meV_per_atom": 6, "magnetic_order": "none"}, "notes_on_the_results": {"notes": ["Aligned by the mean electrostatic potential, HSE06's valence-band top lies 0.81 eV below r²SCAN's, and its conduction-band bottom 0.13 eV above r²SCAN's, whose gap is 3.20 eV with the supercell's settings. These values leave out spin–orbit coupling, which hardly changes the ground state's gap. Unless it is said below, a deep level stays put while those edges move, so its depth changes by that edge's shift.", "The formation energies and levels are from single points in our DFT code with r²SCAN, at the same k-point, on the structures that VASP relaxed: the perfect cell's and the defect's at a charge of +2, and also as the trapped electron distorts it. The elements' energies are our DFT code's too, as the chemical potentials are. The structures, the spins, the orbitals that decide which states count, the band masses and the relaxation that follows a capture are VASP's. So are r²SCAN's own gap and band edges above.", "It isn't known whether the defect can turn negative.", "At a charge of +2, it has 6 O at 2.03 to 2.14 Å, where Mg had 6 O at 2.04 to 2.18 Å. At a charge of +1 the defect has the localised electron. 31% of its orbital is on one Sn, with 27% in all on three O nearby. The Sn's 6 bonds to O, of 2.03 to 2.14 Å, lengthen by 0.09 Å.", "These energies put the crystal 6 meV per atom above its competing phases of other formulas, which is within the functional's error, so it is taken as level with them, which narrows the chemical potentials' range or fixes them.", "The following capture's numbers are only for information, and aren't settled, since the energy of one of its two charges isn't. At a charge of +1 the defect can capture a hole from the valence-band top, which frees 3.80 eV. The atoms then move, by 1.9 amu^½ Å in mass-weighted distance, and give 0.98 eV to phonons, so the emission peaks at 2.82 eV. Of that relaxation, 0.32 eV is the correction for the cell's size, mostly for the ions' polarisation beyond it. The motion and its forces are only those within the cell. By the forces that set off that motion, the phonons' mean energy is 64 meV, and so the Huang–Rhys factor is 15. That makes the band 0.59 eV wide at half its height in the cold, and 0.64 eV at 300 K. The two states' parabolas cross 2.0 eV up, which is the classical barrier to capture without light. Any error in HSE06's gap passes into these energies.", "At a charge of +1 the electron is loosely trapped. In our tests such ones came out up to 1.1 eV deeper than in HSE06, so that charge's energy and levels aren't settled. Whether a charge more negative than +1 is stable isn't known, since that turns on an energy that this method can't give.", "These numbers aren't settled, and are only for information. With the Fermi level at the valence-band top, the formation energy came out at −2.06 eV at a charge of +1 and 2.05 eV or less at 0. A bound isn't a run's energy, but that of the next charge with a weakly bound carrier added. A localised carrier's energy is from an orbital of the distorted cell without it, and moves with its band edge from r²SCAN to HSE06. Counted from the valence-band top, the runs put the level (+2/+1) at 3.80 eV.", "O₂ is taken as no richer than at 1000 K and 1 bar, and all else is at 0 K. With the Fermi level less than 2.93 eV above the valence-band top its energy is below zero, so it would form until it had pushed the Fermi level back.", "Only the nearest neighbours are listed, so longer bonds may be left out. HSE06 often makes so wide a gap too narrow, by a few tenths of an eV or, in the widest, by over 2 eV, so levels may lie further from one edge or both than is given, and one just inside the true gap may be missed. The edges' error also passes into the formation energies of charged states, and of those with a shallow or localised carrier."]}, "run_times": {"this_property": ["Our DFT code, r²SCAN single point, 4 runs: from 7 s (10 atoms, 108 k-points) to 47 s (80 atoms, 1 k-point) on 4 vCPUs, summing to 94 s.", "Our DFT code, HSE06 single point with band energies (10 atoms, 4×4×4 k-mesh, bands at 2 k-points): 19 s on 16 vCPUs (AMD EPYC).", "Our DFT code, r²SCAN single point with band energies, 2 runs (10 atoms, 196 k-points): 7 s (bands at 18 k-points) and 9 s (bands at 4 k-points) on 4 vCPUs.", "Our DFT code, r²SCAN DFPT Γ-point phonons, permittivity and Born charges with their ground state (10 atoms, 108 k-points, further k-points of its own for the field's response): 22 s on 16 vCPUs (AMD EPYC).", "pydefect, finite-size charge corrections, 13 runs: 2 to 4 s each on 4 vCPUs, summing to 31 s.", "Its runs, timed or not, include those on the perfect crystal, and any on an element, but not those behind its hull of competing phases."]}}